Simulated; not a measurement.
{"formula": "YNpCl6", "space_group": "C2", "property": "Mössbauer parameters", "of": {"nucleus": "237Np"}, "method": {"name": "r²SCAN+rVV10", "program": "dft", "known_error": "In our tests its isomer shifts missed 6 measured ones by 6 mm/s on average, of a range of 92."}, "notes": ["The parameters are for atoms at rest. They are calculated with harder PAW data than usual. Velocities are for the γ ray of 59.54 keV. The coupling is eQVzz, for the ground level's tabulated quadrupole moment Q of +3886 mb (Stone, IAEA, INDC(NDS)-0833, 2021).", "The isomer shift is against NpAl₂, from the density at the nucleus by a straight line that is fitted to the measured shifts of 6 sites. So few sites, of which only one is in a metal, make the known error itself unsure. The one of Np(VI) was missed by 16 mm/s when it was left out of the fit. We haven't compared this nucleus's calculated couplings with measured ones.", "Spin–orbit coupling is left out, which can move the gradients at and beside Np. In our tests it moved some heavy elements' by next to nothing, and Bi's in Bi₂Se₃ by over half.", "The gradients are those of the magnetic state, whose order, uneven filling of the orbitals or slight distortion can give a site a gradient or an asymmetry that the structure's symmetry forbids.", "The remaining notes are on the crystal's structure and ground state.", "A partly filled 5f shell has several states in r²SCAN, and a calculation can end in one that is up to 0.1 eV per atom above the lowest, with another gap and another ranking of the magnetic orders.", "The ground state's moments on neptunium are the spins alone, without the orbital moments that spin–orbit coupling brings. The real moments on neptunium, and their order, may be quite different, or they may vanish.", "r²SCAN puts the filled 5f levels of neptunium too high and the empty ones too low, so the real gap may be much wider than r²SCAN's, as it was by 1.5 to 2 eV in our tests of three dioxides.", "With spin–orbit coupling a gap in r²SCAN+rVV10 is usually too narrow, so it needn't be nearer the real one than the gap without.", "r²SCAN+rVV10 can choose the wrong magnetic order, or give one to a crystal that really has none."], "caution": "The crystal's structure or ground state is in some doubt; see the notes after the results.", "structure": {"cell": {"a": 6.962, "b": 12.316, "c": 6.273, "beta": 111.9}, "sites": [["Y", "2a", 0, 0, 0], ["Np", "2a", 0, 0.3282, 0], ["Cl", "4c", 0.2222, 0.1583, 0.2589], ["Cl", "4c", 0.2381, 0.9901, 0.7572], ["Cl", "4c", 0.2488, 0.3477, 0.7476]], "relaxed_in": "r²SCAN+rVV10", "starting_structure": "a calculated one from the Open Quantum Materials Database"}, "values": {"sites": {"Np": {"isomer_shift_mm_per_s": 29, "quadrupole_coupling_mm_per_s": null}}}, "ground_state": {"method": "r²SCAN+rVV10", "program": "dft", "energy_above_hull_meV_per_atom": 88, "magnetic_order": "ferromagnetic", "kind_of_order_is_decided_in_this_method": false}, "notes_on_the_results": {"notes": ["At Np the calculation gives a quadrupole coupling eQVzz of +31.59 mm/s, from Vzz = +16.1 at 53° to its shortest bond (to Cl) and η = 0.85, with Vzz in 10²¹ V/m².", "No quadrupole coupling is given as a value, since the f shell may be partly filled, and this calculation can't be relied on for which of its orbitals are filled.", "No hyperfine field is given, since at Np it usually comes mostly from the 5f electrons' orbital moment, which needs spin–orbit coupling.", "The remaining notes are on the crystal's structure and ground state.", "The magnetic order is undecided, since the lowest states are too close to rank with confidence."]}, "run_times": {"this_property": ["r²SCAN+rVV10 single point with electric field gradients (8 atoms, 180 k-points, spin-polarised, 800 eV cutoff): 2.1 min on 16 vCPUs (AMD EPYC)."]}}